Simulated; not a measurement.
{"material": "TiRh₃ on AlGaSb₂(001)", "family": "metallic compounds on III–V and II–VI semiconductors", "design": {"semiconductor": "AlGaSb2", "face": "(001)", "contact": "TiRh3"}, "name": "TiRh₃ on AlGaSb₂(001)", "semiconductor": "AlGaSb2", "semiconductor_face": "(001)", "contact": "TiRh3", "contact_structure": "relaxed from COD 1537861", "contact_space_group": "Pm-3m", "spin": "none, so any magnetic order is left out", "terminating_element": null, "segregated_element": null, "method": "Periodic cells of alternating semiconductor and contact, each with two interfaces and its own orientation of the contact, which takes the strain. The learned potential PET-MAD chose each cell's endings and arrangement. Our DFT code then relaxed all but the semiconductor's middle in r²SCAN (PAW, 480 eV). A barrier joins r²SCAN's Fermi level to the bulk's HSE06 band edges through the electrostatic potential in that middle, with spin–orbit coupling in the valence edge. It and the interface energy are means of the cell's two interfaces. The interface energy is against the bulk semiconductor and the strained contact, whose strain energy is the learned potential's, at the chemical potentials given, which are in the middle of any range that is left free, and against the pure element for any added atoms. That with no reservoir has each cell at the potentials that favour it least, of those that the two crystals allow with the difference between the two mixed elements held as given. A relaxation has settled once its forces are under 0.12 eV/Å and the next step promises under 0.03 eV, or once they are under 0.35 eV/Å and two steps have gained under 0.03 eV.", "check_against_measurements": {"summary": "This method failed its comparison with measurements on such contacts. Against 47 published barriers of cleanly laid contacts on III–V crystals, nearly all pure metals and two on an antimony-covered face, it was 0.30 eV off (root mean square), and 0.19 eV too low on average. The difference between two contacts on one crystal was 0.22 eV off, which is worse than the 0.17 eV of predicting none, though the difference between two semiconductors under one metal did beat that. These compounds, the ordered alloys and interface energies are unchecked. So these values are this method's, and aren't known to be a real contact's.", "properties": {}}, "notes": ["every interface is clean and at 0 K; the search lets the outer 3 to 4 Å of each crystal mix, which for a reactive metal can take up most or all of the contact, as that may be only 11 Å thick", "the search is short and can miss the lowest arrangement, and the barriers have no image lowering or band bending", "the k-mesh is shifted to leave out the zone's centre, so states at a band's very edge aren't sampled; a negative barrier means that the Fermi level lies in the band, and its size is rough", "VASP supplied the band edges' small steps from the k-mesh to the true extrema, and the spin–orbit shift", "the two mixed elements' chemical potentials differ as the energies of formation of AlSb and GaSb do, or as nearly as the contact allows", "AlGaSb₂ is an ordered crystal, which stands for the alloy with equal parts", "a parent compound's calculated gap is 0.2 to 0.4 eV too narrow, so this crystal's is probably narrower than the real alloy's"], "caution": "Some of these results are doubtful; see the notes after them.", "electron_barrier_eV": 0.46, "hole_barrier_eV": 0.38, "hse06_band_gap_eV": 0.85, "interface_energy_J_per_m2": 0.08, "interface_energy_with_no_reservoir_J_per_m2": 0.6, "values_are": "means over the cells", "cells_without_a_result": 0, "barrier_standard_error_eV": 0.14, "barrier_standard_error_is": "from the 0.14 eV by which such a contact's cells usually scatter", "chemical_potentials_against_the_elements_eV": {"Al": -0.3, "Ga": -0.23, "Sb": -0.23, "Ti": -1.35, "Rh": -0.45}, "cells": [{"contact_face": "(100)", "contact_strains_percent": [2.0, 2.0], "area_angstrom2": 76.0, "formula": "Al21Ga17Rh53Sb32Ti15", "electron_barrier_eV": 0.46, "hole_barrier_eV": 0.38, "interface_energy_J_per_m2": 0.08, "k_mesh": [4, 4, 1], "largest_force_eV_per_angstrom": 0.108, "relaxation_settled": true, "thickest_mixed_layer_angstrom": 2.4, "contact_atoms": 68, "contact_atoms_over_3.6_angstrom_from_the_semiconductors": 32, "structure_from_the_learned_potential": {"lattice_angstrom": [[8.716, 0.0, 0.0], [0.0, 8.716, 0.0], [-3.645, -3.508, 37.881]], "species": ["Ti", "Ti", "Ti", "Ti", "Rh", "Rh", "Ti", "Rh", "Rh", "Rh", "Rh", "Al", "Rh", "Al", "Rh", "Rh", "Al", "Rh", "Rh", "Rh", "Al", "Rh", "Ga", "Sb", "Sb", "Sb", "Sb", "Ga", "Ga", "Ga", "Ga", "Sb", "Sb", "Sb", "Sb", "Al", "Al", "Al", "Al", "Sb", "Sb", "Sb", "Sb", "Ga", "Ga", "Ga", "Ga", "Sb", "Sb", "Sb", "Sb", "Al", "Al", "Al", "Al", "Sb", "Sb", "Sb", "Sb", "Ga", "Ga", "Ga", "Ga", "Sb", "Sb", "Sb", "Sb", "Al", "Al", "Al", "Al", "Sb", "Sb", "Sb", "Sb", "Ga", "Ga", "Ga", "Ga", "Sb", "Sb", "Rh", "Sb", "Rh", "Sb", "Al", "Al", "Al", "Rh", "Rh", "Rh", "Rh", "Rh", "Rh", "Rh", "Rh", "Al", "Al", "Ti", "Rh", "Rh", "Rh", "Ti", "Rh", "Rh", "Ti", "Ti", "Ti", "Rh", "Rh", "Rh", "Rh", "Rh", "Rh", "Rh", "Rh", "Rh", "Rh", "Ti", "Ti", "Ti", "Ti", "Ti", "Rh", "Rh", "Rh", "Rh", "Rh", "Rh", "Rh", "Rh", "Rh", "Rh", "Rh", "Rh", "Rh", "Rh", "Rh"], "cartesian_positions_angstrom": [[6.412, 6.598, -13.751], [8.124, 3.014, -13.726], [4.651, 1.487, -13.693], [3.07, 4.98, -13.604], [2.112, 2.271, -13.581], [7.222, 0.506, -13.555], [1.263, 8.363, -13.514], [5.627, 4.03, -13.532], [3.901, 7.59, -13.493], [0.309, 5.434, -13.321], [0.268, 1.363, -11.771], [5.643, 8.497, -11.726], [3.846, 3.335, -11.699], [1.32, 3.66, -11.699], [7.92, 7.314, -11.696], [2.096, 6.685, -11.68], [7.147, 4.703, -11.614], [3.064, 0.687, -11.528], [6.383, 2.24, -11.507], [5.018, 6.026, -11.443], [0.966, 8.316, -10.235], [0.342, 5.246, -10.034], [3.749, 7.658, -9.907], [3.069, 4.955, -9.846], [8.198, 2.538, -9.605], [4.6, 1.923, -9.6], [6.788, 6.598, -9.457], [0.007, 0.005, -7.845], [0.01, 4.593, -7.713], [4.359, -0.165, -7.683], [4.338, 3.987, -7.663], [6.537, 8.716, -6.152], [6.537, 4.358, -6.152], [2.179, 0.0, -6.152], [2.179, 4.358, -6.152], [6.537, 6.537, -4.608], [6.537, 2.179, -4.608], [2.179, 6.537, -4.608], [2.179, 2.179, -4.608], [8.716, 6.537, -3.064], [0.0, 2.179, -3.064], [4.358, 6.537, -3.064], [4.358, 2.179, -3.064], [0.0, 0.0, -1.532], [0.0, 4.358, -1.532], [4.358, 0.0, -1.532], [4.358, 4.358, -1.532], [6.537, 8.716, 0.0], [6.537, 4.358, 0.0], [2.179, 0.0, 0.0], [2.179, 4.358, 0.0], [6.537, 6.537, 1.544], [6.537, 2.179, 1.544], [2.179, 6.537, 1.544], [2.179, 2.179, 1.544], [8.716, 6.537, 3.088], [0.0, 2.179, 3.088], [4.358, 6.537, 3.088], [4.358, 2.179, 3.088], [0.0, 0.0, 4.62], [0.0, 4.358, 4.62], [4.358, 0.0, 4.62], [4.358, 4.358, 4.62], [6.537, 8.716, 6.152], [6.537, 4.358, 6.152], [2.179, 0.0, 6.152], [2.179, 4.358, 6.152], [6.501, 6.554, 7.727], [6.473, 2.17, 7.677], [2.17, 6.524, 7.673], [2.271, 2.189, 7.689], [8.717, 2.086, 9.068], [0.01, 6.526, 9.232], [4.289, 6.585, 9.29], [4.394, 2.188, 9.364], [0.087, 4.216, 10.613], [0.511, 0.036, 10.735], [3.782, 8.717, 10.908], [4.278, 4.435, 10.93], [2.542, 2.877, 12.585], [6.617, 8.018, 12.371], [1.976, 0.281, 12.665], [6.385, 4.555, 12.778], [0.18, 3.942, 12.972], [0.986, 6.539, 13.123], [8.156, 1.491, 13.13], [3.693, 5.738, 13.27], [4.298, 8.542, 13.554], [5.59, 6.512, 14.529], [0.153, 8.469, 14.852], [2.184, 4.519, 14.785], [6.268, 0.616, 14.793], [3.461, 1.711, 14.826], [7.116, 3.158, 14.902], [2.719, 7.406, 14.971], [8.137, 5.691, 14.999], [0.999, 2.259, 15.029], [4.664, 3.89, 15.024], [4.561, 8.387, 16.673], [7.123, 7.5, 16.696], [3.799, 5.67, 16.702], [1.876, 0.534, 16.78], [1.049, 6.54, 16.79], [0.207, 3.905, 16.793], [5.398, 2.237, 16.787], [7.922, 1.313, 16.898], [6.379, 4.915, 16.904], [2.801, 3.118, 17.011], [1.042, 2.228, 18.714], [6.259, 0.478, 18.674], [2.825, 7.461, 18.633], [8.035, 5.74, 18.663], [4.569, 3.989, 18.693], [0.178, 8.327, 18.665], [5.416, 6.615, 18.658], [1.942, 4.874, 18.672], [7.154, 3.104, 18.683], [3.678, 1.34, 18.677], [7.998, 1.365, 20.552], [4.55, 8.322, 20.567], [1.061, 6.616, 20.53], [6.289, 4.85, 20.55], [2.829, 3.115, 20.547], [1.933, 0.48, 20.54], [7.153, 7.468, 20.558], [3.691, 5.724, 20.554], [0.163, 3.991, 20.555], [5.432, 2.242, 20.574], [1.054, 2.251, 22.418], [6.297, 0.501, 22.439], [2.783, 7.466, 22.406], [8.027, 5.719, 22.424], [4.566, 3.958, 22.489], [0.186, 8.371, 22.422], [5.424, 6.56, 22.447], [1.919, 4.864, 22.389], [7.146, 3.112, 22.496], [3.694, 1.355, 22.424]]}, "structure_relaxed_in_r2scan": {"lattice_angstrom": [[8.716, 0.0, 0.0], [0.0, 8.716, 0.0], [-3.652, -3.49, 37.875]], "species": ["Ti", "Ti", "Ti", "Ti", "Rh", "Rh", "Ti", "Rh", "Rh", "Rh", "Rh", "Al", "Rh", "Al", "Rh", "Rh", "Al", "Rh", "Rh", "Rh", "Al", "Rh", "Ga", "Sb", "Sb", "Sb", "Sb", "Ga", "Ga", "Ga", "Ga", "Sb", "Sb", "Sb", "Sb", "Al", "Al", "Al", "Al", "Sb", "Sb", "Sb", "Sb", "Ga", "Ga", "Ga", "Ga", "Sb", "Sb", "Sb", "Sb", "Al", "Al", "Al", "Al", "Sb", "Sb", "Sb", "Sb", "Ga", "Ga", "Ga", "Ga", "Sb", "Sb", "Sb", "Sb", "Al", "Al", "Al", "Al", "Sb", "Sb", "Sb", "Sb", "Ga", "Ga", "Ga", "Ga", "Sb", "Sb", "Rh", "Sb", "Rh", "Sb", "Al", "Al", "Al", "Rh", "Rh", "Rh", "Rh", "Rh", "Rh", "Rh", "Rh", "Al", "Al", "Ti", "Rh", "Rh", "Rh", "Ti", "Rh", "Rh", "Ti", "Ti", "Ti", "Rh", "Rh", "Rh", "Rh", "Rh", "Rh", "Rh", "Rh", "Rh", "Rh", "Ti", "Ti", "Ti", "Ti", "Ti", "Rh", "Rh", "Rh", "Rh", "Rh", "Rh", "Rh", "Rh", "Rh", "Rh", "Rh", "Rh", "Rh", "Rh", "Rh"], "cartesian_positions_angstrom": [[6.414, 6.588, -13.794], [8.128, 2.998, -13.742], [4.664, 1.465, -13.72], [3.067, 4.98, -13.612], [2.115, 2.23, -13.605], [7.277, 0.506, -13.566], [1.284, 8.387, -13.531], [5.599, 3.999, -13.547], [3.873, 7.546, -13.523], [0.34, 5.437, -13.288], [0.284, 1.355, -11.77], [5.652, 8.489, -11.746], [3.853, 3.267, -11.724], [1.341, 3.615, -11.707], [7.903, 7.277, -11.708], [2.089, 6.747, -11.65], [7.135, 4.655, -11.628], [3.083, 0.67, -11.584], [6.418, 2.208, -11.475], [5.048, 6.04, -11.467], [0.91, 8.317, -10.192], [0.366, 5.238, -10.097], [3.767, 7.665, -9.922], [3.109, 4.946, -9.898], [8.249, 2.538, -9.594], [4.593, 1.922, -9.602], [6.823, 6.546, -9.459], [0.01, 0.101, -7.814], [0.024, 4.576, -7.746], [4.35, -0.221, -7.671], [4.329, 3.992, -7.663], [6.537, 8.716, -6.152], [6.537, 4.358, -6.152], [2.179, 0.0, -6.152], [2.179, 4.358, -6.152], [6.537, 6.537, -4.608], [6.537, 2.179, -4.608], [2.179, 6.537, -4.608], [2.179, 2.179, -4.608], [8.716, 6.537, -3.064], [0.0, 2.179, -3.064], [4.358, 6.537, -3.064], [4.358, 2.179, -3.064], [0.0, 0.0, -1.532], [0.0, 4.358, -1.532], [4.358, 0.0, -1.532], [4.358, 4.358, -1.532], [6.537, 8.716, 0.0], [6.537, 4.358, 0.0], [2.179, 0.0, 0.0], [2.179, 4.358, 0.0], [6.537, 6.537, 1.544], [6.537, 2.179, 1.544], [2.179, 6.537, 1.544], [2.179, 2.179, 1.544], [8.716, 6.537, 3.088], [0.0, 2.179, 3.088], [4.358, 6.537, 3.088], [4.358, 2.179, 3.088], [0.0, 0.0, 4.62], [0.0, 4.358, 4.62], [4.358, 0.0, 4.62], [4.358, 4.358, 4.62], [6.537, 8.716, 6.152], [6.537, 4.358, 6.152], [2.179, 0.0, 6.152], [2.179, 4.358, 6.152], [6.498, 6.55, 7.749], [6.488, 2.162, 7.657], [2.182, 6.518, 7.698], [2.251, 2.183, 7.675], [8.709, 2.119, 9.071], [0.011, 6.567, 9.241], [4.299, 6.54, 9.372], [4.392, 2.101, 9.303], [0.053, 4.256, 10.618], [0.526, 0.082, 10.737], [3.726, 8.713, 10.901], [4.301, 4.266, 10.89], [2.482, 2.937, 12.57], [6.757, 7.955, 12.519], [1.999, 0.324, 12.663], [6.3, 4.456, 12.765], [0.138, 3.971, 12.977], [1.008, 6.548, 13.132], [8.17, 1.539, 13.14], [3.665, 5.756, 13.41], [4.34, 8.588, 13.526], [5.594, 6.532, 14.542], [0.176, 8.481, 14.836], [2.124, 4.526, 14.832], [6.292, 0.631, 14.814], [3.454, 1.766, 14.799], [7.128, 3.169, 14.93], [2.73, 7.504, 14.956], [8.122, 5.698, 15.004], [0.998, 2.272, 15.055], [4.667, 3.911, 15.079], [4.568, 8.378, 16.713], [7.121, 7.505, 16.696], [3.774, 5.719, 16.713], [1.902, 0.536, 16.788], [1.067, 6.543, 16.815], [0.19, 3.954, 16.821], [5.395, 2.223, 16.808], [7.904, 1.35, 16.931], [6.385, 4.913, 16.957], [2.801, 3.115, 17.06], [1.044, 2.237, 18.701], [6.267, 0.478, 18.678], [2.82, 7.473, 18.657], [8.032, 5.769, 18.672], [4.566, 3.998, 18.68], [0.181, 8.351, 18.649], [5.413, 6.628, 18.68], [1.939, 4.887, 18.664], [7.154, 3.116, 18.691], [3.682, 1.343, 18.687], [8.002, 1.372, 20.561], [4.547, 8.336, 20.576], [1.062, 6.623, 20.534], [6.288, 4.863, 20.554], [2.832, 3.122, 20.562], [1.929, 0.488, 20.536], [7.159, 7.491, 20.555], [3.69, 5.726, 20.552], [0.166, 4.004, 20.54], [5.424, 2.251, 20.574], [1.053, 2.259, 22.41], [6.281, 0.512, 22.452], [2.775, 7.472, 22.406], [8.037, 5.723, 22.4], [4.576, 3.967, 22.491], [0.178, 8.382, 22.418], [5.426, 6.581, 22.426], [1.921, 4.873, 22.406], [7.14, 3.122, 22.481], [3.694, 1.361, 22.445]]}}], "notes_on_the_results": {"notes": ["in its cell the two crystals have mixed, so the interface isn't abrupt: the barrier there is that of the mixed layer found, and not of the contact's own crystal and face, and the interface energy includes the heat of that reaction, as far as this thin cell and short search let it go", "the search could add or remove atoms at the chemical potentials given, as if from a reservoir, and the interface energy includes what that gained; had the two crystals been their only source, with pure elements left over or the alloy's proportions shifted, the same cells would give 0.60 J/m², or less if those elements reacted in turn", "along (001) this ordered alloy is a stack of pure planes, and the search tried only three of each face's four endings, so which parent compound's layer meets the contact, and a surplus of up to a plane, may come from that limit or from only a slight preference"]}, "run_times": ["structure search with the learned potential PET-MAD (138 atoms): 1,262 s on 16 vCPUs (AMD EPYC).", "r²SCAN relaxation in our DFT code (138 atoms): 166 s on 16 vCPUs (AMD EPYC).", "r²SCAN single point in our DFT code (138 atoms): 1,732 s on 16 vCPUs (Intel Xeon)."]}